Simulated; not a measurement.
{"formula": "TiAu2Zn6", "space_group": "C2/m", "property": "Mössbauer parameters", "of": {"nucleus": "197Au"}, "method": {"name": "r²SCAN", "program": "dft", "known_error": "Those of linear gold(I) were 11 to 38% too small, and those of square-planar gold(III) up to 1.9 mm/s off, most of all where the measured one is near zero."}, "notes": ["Spin–orbit coupling is left out, which can move the gradients at and beside Au. In our tests it moved some heavy elements' by next to nothing, and Bi's in Bi₂Se₃ by over half.", "The line was fitted to shifts from −1.47 to +2.45 mm/s, so one outside that range may be further off."], "values": {"sites": {"Au": {"isomer_shift_mm_per_s": null, "quadrupole_splitting_mm_per_s": 1.87, "Vzz_1e21_V_per_m2": 17.5, "asymmetry": 0.19, "Vzz_axis": "along c (towards a neighbouring Zn)"}}}, "structure": {"cell": {"a": 7.563, "b": 4.394, "c": 8.412, "beta": 92.9}, "sites": [["Ti", "2a", 0, 0, 0], ["Au", "4i", 0.3216, 0, 0.833], ["Zn", "4i", 0.0123, 0, 0.3353], ["Zn", "4i", 0.3332, 0, 0.5206], ["Zn", "4i", 0.3438, 0, 0.162]], "relaxed_in": "r²SCAN", "starting_structure": "a calculated one from the Alexandria database"}, "ground_state": {"method": "r²SCAN", "program": "dft", "energy_above_hull_meV_per_atom": 69, "magnetic_order": "none"}, "notes_on_the_results": {"notes": ["The parameters are for atoms at rest. Velocities are for the γ ray of 77.3 keV. The splitting has the sign of eQVzz, for the ground level's tabulated quadrupole moment Q of +547 mb (Stone, IAEA, INDC(NDS)-0833, 2021).", "At Au the isomer shift comes out as +4.18 mm/s.", "By Löwdin's projections in the DFT code, Au's d orbitals hold 9.71 electrons, and dxy + dx²−y² − (dxz + dyz)/2 − dz² is −0.02, with z along the axis of Vzz. These counts move charge from anions to cations, so they compare only between sites with like neighbours, and to about 0.03 electron. A positive imbalance makes Vzz more positive, but uneven p orbitals, which aren't counted, often outweigh it.", "The isomer shift is against a source in Pt, from the density at the nucleus by a straight line that is fitted to the measured shifts of 12 sites. It misses those by nearly a fifth of their range, so the shift isn't given as a value."]}, "run_times": {"this_property": ["r²SCAN single point with electric field gradients (9 atoms, 2,888 k-points): 38 s on 16 vCPUs (Intel Xeon).", "r²SCAN single point with electric field gradients on a coarser k-mesh as a check (9 atoms, 1,350 k-points): 1.9 min on 4 vCPUs (Intel Xeon).", "r²SCAN single point (9 atoms, 605 k-points): 13 s on 16 vCPUs (AMD EPYC).", "Together these used 21 vCPU-minutes."]}}